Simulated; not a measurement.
{"formula": "NaAgNpBr6", "space_group": "P-31c", "property": "magnetic ground state among collinear orders", "method": {"name": "r²SCAN+rVV10", "program": "dft", "known_error": "On compounds of Ce, Yb and the actinides in our tests, it told rightly whether a magnet has a net moment or is an antiferromagnet in 29 of 41, and gave moments to 30 of 43 that have no magnetic order."}, "notes": ["The moments are spins alone, and a site's is that within a sphere whose radius is about 0.4 of its atom's shortest bond.", "A partly filled 5f shell has several states in r²SCAN, and a calculation can end in one that is up to 0.1 eV per atom above the lowest, with another gap and another ranking of the magnetic orders.", "The moments on neptunium are the spins alone, without the orbital moment, which opposes the spin and is usually as large or larger. The real moments on neptunium, and their order, may be quite different, or they may vanish.", "r²SCAN puts the filled 5f levels of neptunium too high and the empty ones too low, so the real gap may be much wider than r²SCAN's, as it was by 1.5 to 2 eV in our tests of three dioxides."], "caution": "Some of these results are doubtful; see the notes after them.", "values": {"magnetic_order": "ferromagnetic", "kind_of_order_is_decided_in_this_method": false, "net_moment_μB_per_formula_unit": 3.0, "magnetisation_T": 0.13, "site_moments_μB": {"Np": 2.99}, "list_of_orders": [{"order": "spins opposed in 2/3 of the Np–Np pairs at 7.07 Å and 1/3 at 7.51 Å", "energy_meV_per_magnetic_atom": -0.1}, {"order": "spins opposed in 2/3 of the Np–Np pairs at 7.07 Å and 2/3 at 7.51 Å", "energy_meV_per_magnetic_atom": -0.1}, {"order": "spins opposed in 2/3 of the Np–Np pairs at 7.07 Å and half at 7.51 Å", "energy_meV_per_magnetic_atom": -0.1}, {"order": "spins opposed in none of the Np–Np pairs at 7.07 Å and all at 7.51 Å", "energy_meV_per_magnetic_atom": 0.0}, {"order": "parallel spins", "energy_meV_per_magnetic_atom": 0}]}, "structure": {"cell": {"a": 7.071, "c": 12.6}, "sites": [["Na", "2c", "1/3", "2/3", 0.25], ["Ag", "2b", 0, 0, 0], ["Np", "2d", "2/3", "1/3", 0.25], ["Br", "12i", 0.0149, 0.3456, 0.6232]], "relaxed_in": "r²SCAN+rVV10", "starting_structure": "a calculated one from the Alexandria database"}, "ground_state": {"method": "r²SCAN+rVV10", "program": "dft", "energy_above_hull_meV_per_atom": null}, "notes_on_the_results": {"notes": ["By their coarse meshes of k-points, the list's energies can be several meV off.", "The magnetic order is undecided, since the lowest states are too close to rank with confidence. One of them has opposed spins and no net moment, and the values are for another. The spins lie 7.1 Å or more apart and hardly couple, so they would be paramagnetic at all but the lowest temperatures.", "This is the lowest state found from seven collinear starts. The list's distances and energies, per Np, are from rougher runs with fewer k-points, on the structure relaxed from parallel spins. The differences below zero are too small for those runs to tell, and the lowest had no final run. The gap depends on the order: in r²SCAN+rVV10 and on the same k-points, another state, with opposed spins and no net moment, has a gap that is 0.10 eV wider. The list leaves out further states, from 0.0 up.", "The f electrons can settle in several states here, and a plain start needn't reach the lowest. So after a first relaxation and search of the magnetic orders, the DFT code searched for it, on coarse settings and with no symmetry imposed. The r²SCAN+rVV10 structure and order were then found again, starting from that search's orbitals. A lower state may still exist, as in a larger cell. The starts and orders that this record tells of are the second search's. Each search of the orbitals was also tried with a negligible U, of 10⁻⁶ eV, which can change where it ends. The crystal isn't compared with competing phases, since their orbitals weren't searched in that way. The ground state wasn't run with spin–orbit coupling, since such a run can't be started from chosen orbitals here."]}}